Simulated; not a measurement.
{"title": "Selective deposition: RuO₄ [ruthenium tetroxide] on a layer of the inhibitor aniline on bare Cu(111)", "layer": {"each_molecule_binds_by": "aniline → C₆H₆N* + ½ H₂", "molecules_in_the_full_cell": 8, "molecules_per_nm2": 5.4, "note": "The layer is taken as given here, whether or not it would form and last at a process's temperature."}, "notation": "A star marks what is bound to the surface, and an inhibitor's group is written as its formula in square brackets.", "series": [{"series": "Selective deposition: RuO₄ [ruthenium tetroxide] on a layer of aniline on each surface", "what_changes": "the surface"}, {"series": "Selective deposition: each precursor on a layer of aniline on bare Cu(111)", "what_changes": "the precursor"}, {"series": "Selective deposition: RuO₄ [ruthenium tetroxide] on a layer of each inhibitor on bare Cu(111)", "what_changes": "the inhibitor"}], "method": {"slab": "The slab was cut from the bulk crystal, with 4 atomic layers. The lowest 2 are held at the bulk's places. Its pattern was then repeated in a wider cell. Learned potentials proposed the layer's packing. For this record DFT relaxed all but the 54 held atoms of the slab's 212 (Cu₁₀₈C₄₈H₄₈N₈), in a periodic cell of 13.08 by 13.08 Å at 120° (1.48 nm²) that is 30 Å high. Those atoms and that height are the full layer's.", "dft": "Plane-wave PAW DFT, with a cutoff of 540 eV (around which the plane waves fade out), a 2×2 mesh of k-points shifted from Γ by 0.5 and 0.5 of a step, Gaussian smearing of 0.2 eV and a dipole correction. Each gas is one molecule in a box, at the same cutoff. Structures were converged on r²SCAN+rVV10's own forces, to 0.05 eV/Å, or at worst 0.1, unless a doubt says otherwise, by our optimiser, in which a learned potential only chooses the next point. Each energy is then a single point with a search for lower electronic states, magnetic ones included. The values in optB88-vdW and rev-vdW-DF2 are such single points on r²SCAN+rVV10's structures, and not those methods' own minima or saddles. The values on a finer k-mesh are single points on the same structures.", "search": "The structures were proposed by the potential PET-MAD (PET-MAD-S 1.6, learned from r²SCAN without spin), with D3(BJ) added. For binding, the whole precursor was dropped on the layer from up to 26 starts, and the lowest were briefly annealed with the layer. A reaction's own start counts as bound too, unless the potential's way in to it has a hump that would hinder it. A lower start behind such a hump is noted, or listed as a reaction if it binds by over 1.8 eV. Each search's energies count from the lowest, in DFT, of a few forms of the layer alone, among them any lower one that it had itself made. These reactions were searched, unless a note says otherwise: the sort that is fastest on the clean face and up to two others, at the roomiest places that the layer leaves, and the likeliest of a few sorts of attack on the inhibitor. For each, the precursor was lowered into the layer from up to 26 starts, held with its bonds half made, and annealed. The lowest structures were climbed to saddles, or scanned along those bonds. Where the top was low, the precursor was also drawn back out by stages, to look for a higher point on its way in. DFT then converged the best path's top and its products, but didn't follow the path between them. A saddle has a negative curvature in DFT along the reacting bonds, and may have soft unstable motions besides. Where none was reached, the top is a structure that springs held, without the springs' energy, which can lie above or below the true saddle. Where the way in has a top too, the values are for the one whose free energy at 500 K is estimated to be higher, and each rate takes whichever is higher by its own method and temperature. A second learned potential also annealed some of the best structures, and its structure is used where DFT found that clearly lower. A lower pose or path, or another reaction altogether, may exist.", "warnings": "The optimiser's points go through the program's interface for dynamics, which can warn of a trajectory's energy whenever the search jumps to an unrelated structure. A real change of electronic state at a given structure shows against its single point, and is then listed as a doubt.", "states": "All of these are r²SCAN+rVV10's, unless a key names another method. An atom's number is its place in the cell, and a bonded neighbour is any atom within about 1.3 times the sum of the covalent radii, which at a saddle can be a mere contact. Energies count from the surface before the step, with any arriving gas far away. Atoms' moments are Hirshfeld's. The dipole is the whole cell's, and is positive where its positive end is on top. The room above a site is the mean distance to the inhibitors' nearest heavy atom from points 1.5, 3 and 4.5 Å above it, each counted up to 6 Å. Positions are those of the precursor and the atoms that hold it, with the vacuum along +z.", "rates": "Rates are by transition-state theory, from each named method's energies on r²SCAN+rVV10's structures, with a value for each temperature. The spread is the range of the methods' logarithms. rev-vdW-DF2 and optB88-vdW are close kin, so their agreement shows little. Gases are ideal, with their translation, rigid rotation, symmetry number and spin. Vibrations from the clean face are r²SCAN+rVV10's harmonic ones for the same sort of state without the inhibitor, so they leave out any entropy that crowding takes. Estimated vibrations come from a rule of ours, which turns a gas's rigid motions into soft vibrations and is fitted to calculated ones, so their prefactors are only typical ones. On 919 calculated states, most of them outside that fit, it misses the free energy's thermal part by 12% on average (about 13-fold in a rate at 280 °C), and by far more with bulky ligands, so it's shifted to match a like calculated state where there is one. Every site is taken to cover 0.2 nm², to match the calculated one, to ignore its neighbours and to trap each molecule that strikes it while it's empty. Desorption follows from that by detailed balance. “At once” marks a constant over kT/h, about 10¹³ s⁻¹, where this theory fails and no spread is given. A reaction's rate is how fast an unreacted site is converted for good, if that were its only reaction. A product can fall back until its by-product leaves, or until a further step uses it up, which is assumed to take a second. Only the time that a site spends unreacted is counted, unless a reaction's note says otherwise, so a rate can exceed that step's. The rate includes the wait for a molecule, so it can't exceed the collisions, and methods that all reach that limit may still differ on the barrier. Tunnelling, other conformers and a weakly bound molecule's free gliding are left out, so the spread isn't the whole error. These are single steps on an ideal face, and not rates of growth. An unbonded top on the way in has a loose molecule's estimate, plus 0.14 eV at 500 K, which is the mean excess of six such tops' own vibrations on oxides."}, "known_errors": ["This method's transition states missed our check against measurements: r²SCAN+rVV10 put 18 of 19, mostly of small molecules on silicon and metals, lower against the gas than experiments do, and was off by 0.38 eV on average (76% of their mean size, or 3.7 decades in a rate at 250 °C), and rev-vdW-DF2 by 0.30 eV (59%). A second check judged r²SCAN+rVV10's mean errors by pass marks that we fixed beforehand. Its measurements are mostly of small molecules, and its desorptions mostly of weakly bound ones, near 200 K. The 55 free-energy barriers to desorption from metals were 22% off, mostly too high, which passes, but is no better than guessing one value for all (rev-vdW-DF2 was 30% off, mostly too low, and misses). Without Au and Ag r²SCAN+rVV10's error is 32%, which would miss. The 31 on bare oxides and graphite were 18% off, which passes (rev-vdW-DF2 was 29% off, and misses). The 20 prefactors of desorption were 1.5 decades off, mostly too high, which only just passes, but is no better than guessing one value for all. The 16 free-energy barriers to a first reaction on metals were 26% off, mostly too low, which misses (rev-vdW-DF2 was 26% off, mostly too low, and misses). The 14 free-energy barriers to a layer's decomposition on metals were 51% off, mostly too high, which misses, and is no better than guessing one value for all (rev-vdW-DF2 was 50% off, and misses). The worst was four times too high, in a perfect layer that left its fragments no free site, and 3 more layers gave no value. The 10 chances that a precursor reacts at a collision were 4.2 decades off, too high in 8, which misses, and is no better than guessing one value for all (rev-vdW-DF2 was 4.0 decades off, too high in 8, and misses). About half of those references are our estimates from the dose that saturates a face, whereas the calculation is for its best site. The 12 chances that H₂ or CH₄ reacts at a collision with a metal were 1.6 decades off, too high in 12, which passes (rev-vdW-DF2 was 1.0 decades off, too high in 10, and passes). The 43 full layers' densities were 27% off, which misses. On metals the outcome was right for 42 of 43 molecules that react on heating, and 18 of 27 that leave whole, which misses. Another 5 of its slowest cases hadn't ended. No rate was checked for a precursor of Mo, Ru or Hf, on a native oxide, or for any precursor on a layer.", "The layer is one packing in a small periodic cell, on an ideal slab, and a missing molecule repeats in every cell. A real layer has a range of gaps, and boundaries and dirt, and can spread aside to make room. A co-reactant can also change it, as by hydrolysing a silane's remaining ligands. So these numbers don't say whether a real film grows. No barrier in a layer has been checked against a measurement.", "Forty cases on layers were searched again, from another seed and with twice the effort. In r²SCAN+rVV10, 76 bound states moved by 0.06 eV on average (5% of the binding), and three were lower by 0.2 to 0.9 eV. 126 reactions' tops moved by 0.15 eV (13% of their mean distance from the gas's level): 12 were lower by 0.2 to 1.3 eV, and 14 higher by 0.2 to 1.0. So the fastest rate at 250 °C moved over a hundredfold on 17 of 75 faces. Both searches share their potentials and their rules for sites, and can miss the same path.", "Outside the rates, energies are electronic ones, extrapolated to no smearing, with no zero-point, thermal or entropy terms and no spin–orbit coupling. They hold for this slab and coverage, and the slab's size wasn't varied for this case.", "These are calculated steps on ideal slabs, and no forecast of whether or where a film grows, even where the methods agree. A rule that we built on such steps called 22 of 50 published cases of selective deposition rightly (44%), where always saying “no selectivity” gets 25."], "on_the_full_layer": {"the_layer_alone": {"room_above_the_roomiest_site_Å": 1.9, "work_function_eV": 3.88, "dipole_e_Å": 0.87}, "binding": {"value": {"quantity": "adsorption energy of the whole precursor, which is negative where it binds", "eV": {"r²SCAN+rVV10": -0.63, "optB88-vdW": -0.66, "rev-vdW-DF2": -0.55, "r²SCAN+rVV10 on a finer k-mesh": -0.63}, "agreement": "The slab's 3 methods with dispersion agree on the sign, and span 0.11 eV, or 17% of r²SCAN+rVV10's value."}, "held_by": "no bond or hydrogen bond, going by distances", "shortest_distances_Å": {"its O to an inhibitor's H": 2.44}, "height_of_its_Ru_above_the_undisturbed_layer's_highest_heavy_atom_Å": 3.1, "bader_charge_of_the_bound_molecule_e": -0.4}, "reactions": [{"sort": "scission of its Ru–O bond", "equation": "RuO₄ → RuO₃* + O*"}, {"sort": "an attack at a C–H bond of the inhibitor's, whose carbon is bonded to C", "equation": "[C₆H₅N]H* + RuO₄ → [C₆H₅N]ORuO₂(OH)*"}], "rates": {"celsius": [150, 250, 350], "gas_pressure_Pa": 10, "log10_collisions_with_a_site_per_second": [4.3, 4.3, 4.2], "the_whole_molecule": {"vibrations": "estimated", "entropy_of_adsorption_J_per_mol_K_at_250_C_and_1_bar": -141, "desorption": {"log10_prefactor_per_second_at_250_C": 15.4, "arrhenius_activation_energy_eV_at_250_C": {"r²SCAN+rVV10": 0.52, "rev-vdW-DF2": 0.43, "optB88-vdW": 0.54}, "log10_rate_constant_per_second": {"r²SCAN+rVV10": [9.2, 10.4, 11.2], "rev-vdW-DF2": [10.2, 11.2, 11.9], "optB88-vdW": [8.9, 10.2, 11.0], "spread": [1.3, 1.0, 0.9]}}, "log10_share_of_sites_taken_if_it_did_not_react": {"r²SCAN+rVV10": [-4.9, -6.1, -7.0], "rev-vdW-DF2": [-5.9, -7.0, -7.7], "optB88-vdW": [-4.6, -5.9, -6.8], "spread": [1.3, 1.1, 0.9]}}, "reactions": [{"equation": "RuO₄ → RuO₃* + O*"}, {"equation": "[C₆H₅N]H* + RuO₄ → [C₆H₅N]ORuO₂(OH)*, where the inhibitor's group is in square brackets", "vibrations": "estimated", "over_its_transition_state_from_the_bound_molecule": {"log10_prefactor_per_second_at_250_C": 11.6, "arrhenius_activation_energy_eV_at_250_C": {"r²SCAN+rVV10": 0.66, "rev-vdW-DF2": 0.61, "optB88-vdW": 0.61}, "log10_rate_constant_per_second": {"r²SCAN+rVV10": [3.7, 5.2, 6.2], "rev-vdW-DF2": [4.3, 5.7, 6.6], "optB88-vdW": [4.3, 5.7, 6.7], "spread": [0.6, 0.5, 0.5]}}, "log10_reverse_rate_constant_per_second": {"r²SCAN+rVV10": [-6.3, -2.6, -0.1], "rev-vdW-DF2": [-3.2, -0.1, 2.1], "optB88-vdW": [-3.1, 0.0, 2.1], "spread": [3.2, 2.6, 2.2]}, "log10_chance_that_a_colliding_molecule_reacts_before_it_leaves": {"r²SCAN+rVV10": [-5.5, -5.2, -5.2], "rev-vdW-DF2": [-5.9, -5.8, -7.3], "optB88-vdW": [-4.6, -4.8, -6.5], "spread": [1.3, 1.0, 2.1]}, "log10_rate_per_site_per_second_if_it_were_the_only_reaction": {"r²SCAN+rVV10": [-1.2, -1.0, -1.0], "rev-vdW-DF2": [-1.6, -1.6, -3.1], "optB88-vdW": [-0.3, -0.5, -2.3], "spread": [1.3, 1.1, 2.1]}}]}}, "on_the_layer_with_one_molecule_missing": {"the_layer_alone": {"room_above_the_roomiest_site_Å": 2.7, "work_function_eV": 3.91, "dipole_e_Å": 0.85}, "binding": {"doubts": ["Some of these results are doubtful; see the notes after them."], "value": {"quantity": "adsorption energy of the whole precursor, which is negative where it binds", "eV": {"r²SCAN+rVV10": -0.69, "optB88-vdW": -0.7, "rev-vdW-DF2": -0.53, "r²SCAN+rVV10 on a finer k-mesh": -0.69}, "agreement": "The slab's 3 methods with dispersion agree on the sign, and span 0.17 eV, or 25% of r²SCAN+rVV10's value."}, "held_by": "the charge that it has traded with the surface, with no bond or hydrogen bond, going by distances", "shortest_distances_Å": {"its Ru to an inhibitor's H": 2.98}, "height_of_its_Ru_above_the_undisturbed_layer's_highest_heavy_atom_Å": 1.4, "bader_charge_of_the_bound_molecule_e": -0.43, "notes_on_the_results": {"doubts": ["The whole precursor binds more strongly once it has entered between the inhibitors, which is listed as a reaction.", "The bound precursor is partly or wholly an ion, with no bond to the face or the layer. Such ions repel, so this binding holds only for about one to a cell, and doesn't show that they would fill the sites. No hybrid checked that transfer of charge, which semilocal functionals tend to overstate."]}}, "reactions": [{"sort": "scission of its Ru–O bond", "equation": "RuO₄ → RuO₃* + O*"}, {"sort": "an attack at a C–H bond of the inhibitor's, whose carbon is bonded to C", "equation": "[C₆H₅N]H* + RuO₄ → [C₆H₅N]ORuO₂(OH)*", "outcome": "DFT converged a saddle, which in the learned potential leads from the whole precursor to the products. On the way in between the inhibitors, the potential found no hump that lay above both its own top of the reaction and a level 1.1 eV under the gas.", "values": [{"quantity": "energy of the saddle, from the layer and the gas apart", "eV": {"r²SCAN+rVV10": 0.28, "optB88-vdW": 0.21, "rev-vdW-DF2": 0.3, "r²SCAN+rVV10 on a finer k-mesh": 0.28}, "agreement": "The slab's 3 methods with dispersion agree on the sign, and span 0.09 eV, or 32% of r²SCAN+rVV10's value."}, {"quantity": "barrier, from the bound precursor to the saddle", "eV": {"r²SCAN+rVV10": 0.97, "optB88-vdW": 0.91, "rev-vdW-DF2": 0.83, "r²SCAN+rVV10 on a finer k-mesh": 0.96}, "agreement": "The slab's 3 methods with dispersion span 0.14 eV, or 14% of r²SCAN+rVV10's value."}, {"quantity": "reaction energy with all the products on the surface, from the layer and the gas apart", "eV": {"r²SCAN+rVV10": -1.76, "optB88-vdW": -1.54, "rev-vdW-DF2": -1.44, "r²SCAN+rVV10 on a finer k-mesh": -1.76}, "agreement": "The slab's 3 methods with dispersion agree on the sign, and span 0.32 eV, or 18% of r²SCAN+rVV10's value."}], "states": [{"state": "the reaction's top", "energy_eV": 0.28, "lengths_Å": {"H120–O201": 1.47, "C114–O202": 1.81, "C114–H120": 1.18}, "height_of_its_Ru_above_the_undisturbed_layer's_highest_heavy_atom_Å": 2.4, "bonded_neighbours_Å": {"C114": "H120 1.18, C115 1.40, C113 1.41", "H120": "C114 1.18", "O201": "Ru200 1.76", "O202": "Ru200 1.77"}, "bader_charges_e": {"C114": 0.03, "H120": 0.26, "O201": -0.76, "O202": -0.69}, "work_function_eV": 5.0, "dipole_e_Å": -0.04}, {"state": "the products on the surface", "energy_eV": -1.76, "lengths_Å": {"H120–O201": 0.97, "C114–O202": 1.36, "C114–H120": 3.5}, "height_of_its_Ru_above_the_undisturbed_layer's_highest_heavy_atom_Å": 2.3, "bonded_neighbours_Å": {"C114": "O202 1.36, C115 1.39, C113 1.39", "H120": "O201 0.97", "O201": "H120 0.97, Ru200 1.88", "O202": "C114 1.36, Ru200 1.91"}, "bader_charges_e": {"C114": 0.53, "H120": 0.56, "O201": -0.95, "O202": -1.05}, "work_function_eV": 4.94, "dipole_e_Å": 0.01}]}, {"sort": "the whole precursor's entry between the inhibitors, to bind there", "equation": "RuO₄ → RuO₄*, between the inhibitors"}], "rates": {"celsius": [150, 250, 350], "gas_pressure_Pa": 10, "log10_collisions_with_a_site_per_second": [4.3, 4.3, 4.2], "the_whole_molecule": {"vibrations": "estimated", "entropy_of_adsorption_J_per_mol_K_at_250_C_and_1_bar": -141, "desorption": {"log10_prefactor_per_second_at_250_C": 15.4, "arrhenius_activation_energy_eV_at_250_C": {"r²SCAN+rVV10": 0.58, "rev-vdW-DF2": 0.42, "optB88-vdW": 0.59}, "log10_rate_constant_per_second": {"r²SCAN+rVV10": [8.5, 9.8, 10.7], "rev-vdW-DF2": [10.4, 11.4, 12.0], "optB88-vdW": [8.4, 9.7, 10.6], "spread": [2.0, 1.7, 1.4]}}, "log10_share_of_sites_taken_if_it_did_not_react": {"r²SCAN+rVV10": [-4.2, -5.6, -6.5], "rev-vdW-DF2": [-6.1, -7.1, -7.8], "optB88-vdW": [-4.1, -5.5, -6.4], "spread": [2.0, 1.6, 1.4]}}, "reactions": [{"equation": "RuO₄ → RuO₃* + O*"}, {"equation": "[C₆H₅N]H* + RuO₄ → [C₆H₅N]ORuO₂(OH)*, where the inhibitor's group is in square brackets", "vibrations": "estimated", "over_its_transition_state_from_the_bound_molecule": {"log10_prefactor_per_second_at_250_C": 11.6, "log10_rate_constant_per_second": {"r²SCAN+rVV10": [0.7, 2.8, 4.2], "rev-vdW-DF2": [2.3, 4.1, 5.3], "optB88-vdW": [1.4, 3.3, 4.7], "spread": [1.6, 1.3, 1.1]}}, "log10_rate_per_site_per_second_if_it_were_the_only_reaction": {"r²SCAN+rVV10": [-3.5, -2.8, -2.3], "rev-vdW-DF2": [-3.7, -3.0, -2.5], "optB88-vdW": [-2.7, -2.1, -1.8], "spread": [1.0, 0.9, 0.7]}}, {"equation": "RuO₄ → RuO₄*, between the inhibitors"}]}}, "run_times": ["annealing of the layer with the learned potential PET-MAD and D3(BJ), 2 runs (199 to 212 atoms): 478 to 1,169 s each on 16 vCPUs (AMD EPYC, Intel Xeon).", "search for the precursor's poses on the layer with the learned potential PET-MAD and D3(BJ), 2 runs (204 to 217 atoms): 1,269 to 1,605 s each on 16 vCPUs (AMD EPYC).", "search for the precursor's reaction in the layer with the learned potential PET-MAD and D3(BJ), 4 runs (204 to 217 atoms): 2,377 to 9,982 s each on 16 vCPUs (AMD EPYC, Intel Xeon).", "r²SCAN+rVV10 relaxation of a molecule in the DFT code, with the learned potential PET-MAD choosing the steps (5 atoms): 27 s on 8 vCPUs (AMD EPYC).", "r²SCAN+rVV10 single point of a molecule in the DFT code, with a search for lower electronic states, 2 runs (5 atoms): 30 to 35 s each on 8 vCPUs (AMD EPYC).", "r²SCAN+rVV10 relaxation, with the learned potential PET-MAD choosing the steps, 11 runs (199 to 217 atoms): 140 to 973 s each on 16 vCPUs (AMD EPYC).", "anneals by molecular dynamics, and relaxations with a learned potential, and not DFT, 6 runs (204 to 217 atoms): 78 to 199 s each on one shared H100.", "r²SCAN+rVV10 single point, with a search for lower electronic states, 12 runs (199 to 217 atoms): 1,792 to 6,820 s each on 16 vCPUs (AMD EPYC, Intel Xeon).", "r²SCAN+rVV10 held relaxation, with the learned potential PET-MAD choosing the steps, 2 runs (204 to 217 atoms): 426 to 550 s each on 16 vCPUs (AMD EPYC).", "r²SCAN+rVV10 search for a saddle in the DFT code, with the learned potential PET-MAD choosing the steps, 3 runs (204 to 217 atoms): 1,700 to 2,355 s each on 16 vCPUs (AMD EPYC).", "a run of the DFT code that needed more memory, 3 runs (217 atoms): 2,071 to 3,344 s each on 16 vCPUs (AMD EPYC).", "r²SCAN+rVV10 single point, with a search for lower electronic states, 5 runs (204 to 217 atoms): 1,057 to 2,096 s each on 32 vCPUs (AMD EPYC).", "rev-vdW-DF2 single point, with a search for lower electronic states, 7 runs (199 to 217 atoms): 953 to 6,109 s each on 16 vCPUs (AMD EPYC, Intel Xeon).", "optB88-vdW single point, with a search for lower electronic states, 7 runs (199 to 217 atoms): 1,037 to 3,016 s each on 16 vCPUs (AMD EPYC, Intel Xeon).", "r²SCAN+rVV10 single point, with a search for lower electronic states, 10 runs (199 to 217 atoms): 1,239 to 4,098 s each on 60 vCPUs (AMD EPYC, Intel Xeon).", "rev-vdW-DF2 single point of a molecule in the DFT code, with a search for lower electronic states (5 atoms): 14 s on 8 vCPUs (AMD EPYC).", "optB88-vdW single point of a molecule in the DFT code, with a search for lower electronic states (5 atoms): 13 s on 8 vCPUs (AMD EPYC).", "rev-vdW-DF2 single point, with a search for lower electronic states, 6 runs (204 to 217 atoms): 555 to 1,537 s each on 32 vCPUs (AMD EPYC, Intel Xeon).", "optB88-vdW single point, with a search for lower electronic states, 6 runs (204 to 217 atoms): 640 to 1,944 s each on 32 vCPUs (AMD EPYC, Intel Xeon).", "a run of the DFT code that needed more memory, 3 runs (204 to 217 atoms): 861 to 1,632 s each on 60 vCPUs (Intel Xeon).", "r²SCAN+rVV10 search for a saddle in the DFT code, with the learned potential PET-MAD choosing the steps (204 atoms): 5,758 s on 32 vCPUs (AMD EPYC)."]}